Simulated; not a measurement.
{"formula": "Fr5AmO6", "space_group": "C2/m", "property": "effective masses", "method": {"name": "r²SCAN without spin–orbit coupling or phonons, as the bare bands' conductivity masses, averaged over each edge's carriers at 300 K", "program": "The DFT code and BoltzTraP2 26.3.1"}, "notes": ["A carrier's mass is the harmonic mean over directions.", "The distance to the next band is the least at one k-point, among the states within 0.1 eV of the edge.", "A density-of-states mass is that of one band with both spins which would hold as many carriers.", "The moments are held in their order, which a real crystal may have lost at 300 K. Another order, even of nearly the same energy, can halve or double a heavy mass.", "In reality an actinide's 5f bands are much changed by spin–orbit coupling and by correlation, which are left out, so the figures for any edge that is made of them are only a rough guide.", "Coordinates of k are in the reciprocal axes of the conventional cell.", "The remaining notes are on the crystal's structure and ground state.", "Nearly all the compounds of Am and Fr from which the hull is built are copies of like elements' compounds, so a missing competing phase is likelier than usual.", "A partly filled 5f shell has several states in r²SCAN, and a calculation can end in one that is up to 0.1 eV per atom above the lowest, with another gap and another ranking of the magnetic orders. In our tests against measurement, r²SCAN bound trivalent americium too weakly, by about 0.8 eV for each Am atom, and tetravalent by 0.4. So it can make americium divalent where it really isn't.", "The ground state's moments on americium are the spins alone, without the orbital moments that spin–orbit coupling brings. In trivalent americium, the usual kind, the orbital moment cancels the spin, so americium may really have no moment.", "r²SCAN puts the filled 5f levels of americium too high and the empty ones too low, so the real gap may be much wider than r²SCAN's, as it was by 1.5 to 2 eV in our tests of three dioxides.", "r²SCAN can choose the wrong magnetic order, or give one to a crystal that really has none."], "caution": "Some of these results are doubtful; see the notes after them.", "values": {"electron_mass_mₑ": 8.2, "electron_masses_by_direction_mₑ": {"at 6° from [101]": 4.8, "along b": 11, "at 4° from [10−1]": 16}, "electron_density_of_states_mass_mₑ": 5.1, "effective_density_of_conduction_states_at_300_K_per_cm3": 2.9e+20, "conduction_bottom_at": "zone-boundary point k = (0, 0, 0.5)", "distance_to_the_next_conduction_band_of_its_spin_eV": 0.01, "distance_to_the_conduction_bottom_of_the_other_spin_eV": 0.97, "hole_mass_mₑ": 9.2, "hole_masses_by_direction_mₑ": {"along b": 4.8, "normal to the bc plane": 11, "along c": 41}, "hole_density_of_states_mass_mₑ": 6.1, "effective_density_of_valence_states_at_300_K_per_cm3": 3.8e+20, "valence_top_at": "near k = (0.22, 1, −0.29)", "distance_to_the_next_valence_band_of_its_spin_eV": 0.83, "distance_to_the_valence_top_of_the_other_spin_eV": 0.92}, "structure": {"cell": {"a": 7.225, "b": 12.658, "c": 6.984, "beta": 109.22}, "sites": [["Fr", "2a", 0, 0, 0], ["Fr", "4g", 0, 0.3375, 0], ["Fr", "4h", 0, 0.1665, 0.5], ["Am", "2d", 0, 0.5, 0.5], ["O", "4i", 0.3317, 0, 0.6905], ["O", "8j", 0.1727, 0.3887, 0.6766]], "relaxed_in": "r²SCAN", "starting_structure": "a guess, made by putting other elements into another crystal's structure, with its cell estimated from like compounds, by learned potentials and a fit to DFT's volumes"}, "ground_state": {"method": "r²SCAN", "program": "dft", "energy_above_hull_meV_per_atom": 0, "magnetic_order": "ferromagnetic", "kind_of_order_is_decided_in_this_method": false}, "notes_on_the_results": {"notes": ["HSE06 puts the valence top at zone-boundary point k = (0, 1, 0), so the holes' masses may differ from these.", "The gap of these bands, 0.46 eV, is well under HSE06's, 1.82, so their edges may be other states than the real ones, or have other shapes.", "A check of the slopes at some points suggests that the interpolation makes the electrons about 9% too heavy.", "The remaining notes are on the crystal's structure and ground state.", "The magnetic order is undecided, since the lowest states are too close to rank with confidence.", "The gap depends on the order: in r²SCAN and on the same k-points, another state, with opposed spins and no net moment, has a gap that is 0.08 eV wider.", "Spin–orbit coupling takes the ground state's largest spin moment from 2.49 to 0.22 μB."], "on_the_method": {"known_error": "We have no test on magnets or on bands as narrow as its electrons' and holes', whose masses depend strongly on the functional, and whose real carriers often hop as small polarons."}}, "run_times": {"this_property": ["r²SCAN single point with band energies, 5 runs (12 atoms, 120 k-points, spin-polarised): from 71 s (bands at 63 k-points) to 3.5 min (bands at 320 k-points) on 16 vCPUs (Intel Xeon), summing to 11 min.", "BoltzTraP2, band interpolation and Boltzmann transport (12 atoms, 3 bands, 319 irreducible k-points): 3 s on 4 vCPUs (AMD EPYC).", "Together these used 2.9 vCPU-hours."]}}